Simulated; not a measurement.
{"formula": "C15H10F2N2O5", "space_group": "Pc", "property": "electric field gradients and quadrupole couplings", "method": {"name": "r²SCAN+rVV10", "program": "dft", "known_error": "In our tests on 74 crystals, 83 quadrupole couplings of various elements lay typically 10% from the measured ones, and within 25% four times in five, though small ones can be far off."}, "notes": ["The gradients are for atoms at rest. Vzz is the tensor's principal value of largest size. A coupling is the size of eQVzz/h, for the isotope's tabulated quadrupole moment Q (Stone, IAEA, INDC(NDS)-0833, 2021). A site's number counts its element's sites in the structure's order.", "Our tests had no ²H, and no ¹⁴N in a molecule. Where water or a CH₃, NH₃ or NH₄ group turns, a measured coupling is an average, and can be far smaller.", "The remaining notes are on the crystal's structure and ground state.", "In a crystal of molecules, the gap in r²SCAN+rVV10 was typically 35 to 45% narrower than by G₀W₀ in our tests."], "caution": "Some of these results are doubtful; see the notes after them.", "structure": {"cell": {"a": 4.892, "b": 14.072, "c": 9.394, "beta": 96.05}, "sites": [["C", "2a", 0, 0.0153, 0], ["C", "2a", 0.0314, 0.284, 0.5801], ["C", "2a", 0.0557, 0.1856, 0.979], ["C", "2a", 0.122, 0.0929, 0.9404], ["C", "2a", 0.3484, 0.2199, 0.4375], ["C", "2a", 0.6041, 0.4308, 0.8049], ["C", "2a", 0.6797, 0.4766, 0.2762], ["C", "2a", 0.7176, 0.3553, 0.7376], ["C", "2a", 0.7642, 0.2947, 0.1214], ["C", "2a", 0.7455, 0.1208, 0.1351], ["C", "2a", 0.812, 0.029, 0.0979], ["C", "2a", 0.8698, 0.4593, 0.1786], ["C", "2a", 0.8669, 0.2, 0.078], ["C", "2a", 0.9156, 0.37, 0.6426], ["C", "2a", 0.9882, 0.4635, 0.6149], ["H", "2a", 0.0567, 0.0556, 0.4704], ["H", "2a", 0.1446, 0.3558, 0.1201], ["H", "2a", 0.1988, 0.1845, 0.3609], ["H", "2a", 0.422, 0.1714, 0.5234], ["H", "2a", 0.4555, 0.418, 0.8804], ["H", "2a", 0.5174, 0.2465, 0.383], ["H", "2a", 0.5908, 0.4178, 0.3292], ["H", "2a", 0.5947, 0.1326, 0.2096], ["H", "2a", 0.6584, 0.2828, 0.7577], ["H", "2a", 0.7195, 0.0314, 0.6457], ["O", "2a", 0.2272, 0.3028, 0.495], ["O", "2a", 0.3437, 0.0094, 0.3019], ["O", "2a", 0.4596, 0.1386, 0.7995], ["O", "2a", 0.5216, 0.3024, 0.1435], ["O", "2a", 0.9554, 0.2039, 0.6039], ["N", "2a", 0.321, 0.0735, 0.84], ["N", "2a", 0.9468, 0.3671, 0.1403], ["F", "2a", 0.1585, 0.2603, 0.9171], ["F", "2a", 0.1737, 0.484, 0.5242]], "relaxed_in": "r²SCAN+rVV10", "starting_structure": "a measured one from the Crystallography Open Database"}, "values": {"sites": {"C1": {"Vzz_1e21_V_per_m2": 3.76, "asymmetry": 0.38}, "C2": {"Vzz_1e21_V_per_m2": -3.08, "asymmetry": 0.97}, "C3": {"Vzz_1e21_V_per_m2": -3.89, "asymmetry": 0.69}, "C4": {"Vzz_1e21_V_per_m2": 2.6, "asymmetry": 0.82}, "C5": {"Vzz_1e21_V_per_m2": 4.94, "asymmetry": 0.09}, "C6": {"Vzz_1e21_V_per_m2": 2.72, "asymmetry": 0.08}, "C7": {"Vzz_1e21_V_per_m2": 3.08, "asymmetry": 0.3}, "C8": {"Vzz_1e21_V_per_m2": 3.37, "asymmetry": 0.28}, "C9": {"Vzz_1e21_V_per_m2": 3.03, "asymmetry": 0.45}, "C10": {"Vzz_1e21_V_per_m2": 3.86, "asymmetry": 0.24}, "C11": {"Vzz_1e21_V_per_m2": 3.11, "asymmetry": 0.16}, "C12": {"Vzz_1e21_V_per_m2": -2.36, "asymmetry": 0.47}, "C13": {"Vzz_1e21_V_per_m2": 1.49, "asymmetry": 0.85}, "C14": {"Vzz_1e21_V_per_m2": -1.38, "asymmetry": 0.88}, "C15": {"Vzz_1e21_V_per_m2": -3.99, "asymmetry": 0.95}, "H1": {"Vzz_1e21_V_per_m2": 2.86, "asymmetry": 0.03, "isotope": "2H", "quadrupole_coupling_size_MHz": 0.198, "highest_NQR_line_MHz": 0.15}, "H2": {"Vzz_1e21_V_per_m2": 3.19, "asymmetry": 0.21, "isotope": "2H", "quadrupole_coupling_size_MHz": 0.22, "highest_NQR_line_MHz": 0.177}, "H3": {"Vzz_1e21_V_per_m2": 2.74, "asymmetry": 0.08, "isotope": "2H", "quadrupole_coupling_size_MHz": 0.189, "highest_NQR_line_MHz": 0.146}, "H4": {"Vzz_1e21_V_per_m2": 2.72, "asymmetry": 0.1, "isotope": "2H", "quadrupole_coupling_size_MHz": 0.188, "highest_NQR_line_MHz": 0.145}, "H5": {"Vzz_1e21_V_per_m2": 2.87, "asymmetry": 0.06, "isotope": "2H", "quadrupole_coupling_size_MHz": 0.199, "highest_NQR_line_MHz": 0.152}, "H6": {"Vzz_1e21_V_per_m2": 2.83, "asymmetry": 0.11, "isotope": "2H", "quadrupole_coupling_size_MHz": 0.196, "highest_NQR_line_MHz": 0.152}, "H7": {"Vzz_1e21_V_per_m2": 2.89, "asymmetry": 0.06, "isotope": "2H", "quadrupole_coupling_size_MHz": 0.2, "highest_NQR_line_MHz": 0.153}, "H8": {"Vzz_1e21_V_per_m2": 2.87, "asymmetry": 0.04, "isotope": "2H", "quadrupole_coupling_size_MHz": 0.198, "highest_NQR_line_MHz": 0.15}, "H9": {"Vzz_1e21_V_per_m2": 2.81, "asymmetry": 0.03, "isotope": "2H", "quadrupole_coupling_size_MHz": 0.194, "highest_NQR_line_MHz": 0.147}, "H10": {"Vzz_1e21_V_per_m2": 2.79, "asymmetry": 0.04, "isotope": "2H", "quadrupole_coupling_size_MHz": 0.193, "highest_NQR_line_MHz": 0.146}, "O1": {"Vzz_1e21_V_per_m2": 15.6, "asymmetry": 0.34, "isotope": "17O", "quadrupole_coupling_size_MHz": 9.63, "highest_NQR_line_MHz": 2.83}, "O2": {"Vzz_1e21_V_per_m2": -21.9, "asymmetry": 0.71, "isotope": "17O", "quadrupole_coupling_size_MHz": 13.5, "highest_NQR_line_MHz": 3.76}, "O3": {"Vzz_1e21_V_per_m2": -22.8, "asymmetry": 0.64, "isotope": "17O", "quadrupole_coupling_size_MHz": 14.1, "highest_NQR_line_MHz": 3.96}, "O4": {"Vzz_1e21_V_per_m2": -15.0, "asymmetry": 0.3, "isotope": "17O", "quadrupole_coupling_size_MHz": 9.3, "highest_NQR_line_MHz": 2.74}, "O5": {"Vzz_1e21_V_per_m2": -14.6, "asymmetry": 0.06, "isotope": "17O", "quadrupole_coupling_size_MHz": 9.04, "highest_NQR_line_MHz": 2.71}, "N1": {"Vzz_1e21_V_per_m2": -1.89, "asymmetry": 0.24, "Vzz_axis": "at 60° to its shortest bond (to O)", "isotope": "14N", "quadrupole_coupling_size_MHz": 0.936, "highest_NQR_line_MHz": 0.758}, "N2": {"Vzz_1e21_V_per_m2": -7.49, "asymmetry": 0.38, "Vzz_axis": "at 86° to the line to its nearest atom, an H", "isotope": "14N", "quadrupole_coupling_size_MHz": 3.7, "highest_NQR_line_MHz": 3.12}, "F1": {"Vzz_1e21_V_per_m2": 28.4, "asymmetry": 0.23}, "F2": {"Vzz_1e21_V_per_m2": 27.9, "asymmetry": 0.21}}}, "ground_state": {"method": "r²SCAN+rVV10", "program": "dft", "energy_above_hull_meV_per_atom": 368, "magnetic_order": "none"}, "notes_on_the_results": {"notes": ["By Löwdin's projections, N1's p orbital along the axis of Vzz holds 1.12 electrons, and the two across it 1.06 each on average; N2's p orbital along the axis of Vzz holds 1.59 electrons, and the two across it 1.24 each on average. These counts move charge from anions to cations, so they compare only between sites with like neighbours, and to about 0.03 electron. In our tests such counts followed large changes of a gradient, but not always those of about 10%.", "Where the asymmetry is near 1, Vzz's sign and axis say little.", "The remaining notes are on the crystal's structure and ground state.", "Its volume ends 7% smaller and its cell's c ends 7% shorter than in the measured structure from which it began. The calculation leaves out thermal and zero-point expansion."]}, "run_times": {"this_property": ["r²SCAN+rVV10 single point with electric field gradients (68 atoms, 64 k-points): 74 s on 16 vCPUs (Intel Xeon).", "r²SCAN+rVV10 single point (68 atoms, 64 k-points): 96 s on 16 vCPUs (Intel Xeon).", "Together these used 45 vCPU-minutes."]}}